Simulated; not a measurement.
{"formula": "FeIr2", "space_group": "Cmcm", "property": "Mössbauer parameters", "of": {"nucleus": "193Ir"}, "method": {"name": "r²SCAN", "program": "dft", "known_error": "These runs use the DFT code's usual PAW data, as the ground state did."}, "notes": ["The hyperfine field rests on the calculated magnetic order, leaves out its orbital and dipolar parts, which can be as large, and isn't given as a value. It has hardly been tested at this nucleus, and may be several times off.", "Spin–orbit coupling is left out, which can move the gradients at and beside Ir. In our tests it moved some heavy elements' by next to nothing, and Bi's in Bi₂Se₃ by over half.", "The gradients are those of the magnetic state, whose order, uneven filling of the orbitals or slight distortion can give a site a gradient or an asymmetry that the structure's symmetry forbids.", "Where the asymmetry is near 1, the signs and Vzz's axis say little.", "The remaining notes are on the crystal's structure and ground state.", "r²SCAN puts the magnetic metals Cr, Fe and Co too low in energy beside many of their compounds, so one that has been made can seem unstable, most of all where that element is among its competing phases.", "A non-collinear magnetic order, of which none was calculated, may be lower.", "r²SCAN can give a metal moments that are too large, or that the real one lacks, and can choose the wrong order."], "caution": "Some of these results are doubtful; see the notes after them.", "values": {"sites": {"Ir1": {"isomer_shift_mm_per_s": 0.43, "quadrupole_splitting_mm_per_s": -1.34, "Vzz_1e21_V_per_m2": -7.84, "asymmetry": 0.83, "Vzz_axis": "along a (towards a neighbouring Ir)", "contact_hyperfine_field_T": null}, "Ir2": {"isomer_shift_mm_per_s": 0.44, "quadrupole_splitting_mm_per_s": -0.46, "Vzz_1e21_V_per_m2": -2.9, "asymmetry": 0.47, "Vzz_axis": "along c", "contact_hyperfine_field_T": null}}, "mean_isomer_shift_mm_per_s": 0.43}, "structure": {"cell": {"a": 2.724, "b": 13.809, "c": 4.331}, "sites": [["Fe", "4c", 0, 0.1082, 0.25], ["Ir", "4c", 0, 0.4422, 0.25], ["Ir", "4c", 0, 0.7738, 0.25]], "relaxed_in": "r²SCAN", "starting_structure": "a calculated one from the Alexandria database"}, "ground_state": {"method": "r²SCAN", "program": "dft", "energy_above_hull_meV_per_atom": 96, "magnetic_order": "antiferromagnetic"}, "notes_on_the_results": {"notes": ["The parameters are for atoms at rest. Velocities are for the γ ray of 73 keV. The splitting has the sign of eQVzz, for the ground level's tabulated quadrupole moment Q of +751 mb (Stone, IAEA, INDC(NDS)-0833, 2021). A site's number counts its element's sites in the structure's order.", "At Ir1 the calculation gives a contact hyperfine field of size 1.7 T.", "At Ir2, a coarser mesh of k-points changes the quadrupole splitting by 0.02 mm/s.", "At Ir2 the calculation gives a contact hyperfine field of size 13.2 T.", "By Löwdin's projections in the DFT code, Ir1's d orbitals hold 7.99 electrons, and dxy + dx²−y² − (dxz + dyz)/2 − dz² is −0.04, with z along the axis of Vzz; Ir2's d orbitals hold 7.93 electrons, and dxy + dx²−y² − (dxz + dyz)/2 − dz² is +0.04, with z along the axis of Vzz. These counts move charge from anions to cations, so they compare only between sites with like neighbours, and to about 0.03 electron. A positive imbalance makes Vzz more positive, but uneven p orbitals, which aren't counted, often outweigh it.", "The isomer shift is against Ir metal, from the density at the nucleus by a straight line that is fitted to the measured shifts of 7 sites. So few sites make the known error itself unsure, and five of them are complex ions, which we calculated in salts of our own choice.", "The remaining notes are on the crystal's structure and ground state.", "Another structure of this formula, one from Alexandria in space group C2/m, lies 46 meV per atom below the crystal.", "In its magnetic order, a distortion strains the crystal by up to 0.2% and shifts atoms by up to 0.02 Å, which is averaged out in the structure that is given."]}, "run_times": {"this_property": ["r²SCAN single point with electric field gradients (12 atoms, 1,152 k-points, spin-polarised): 70 s on 16 vCPUs (Intel Xeon).", "r²SCAN single point with electric field gradients on a coarser k-mesh as a check (12 atoms, 540 k-points, spin-polarised): 52 s on 16 vCPUs (Intel Xeon).", "r²SCAN single point (12 atoms, 640 k-points, spin-polarised): 41 s on 16 vCPUs (AMD EPYC).", "Together these used 43 vCPU-minutes."]}}